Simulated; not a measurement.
{"material": "amorphous Ti₀.₉Al₀.₁O₁.₉₅ on Si", "family": "amorphous insulators on silicon, germanium and other cubic channels", "design": {"channel": "Si", "host": "Ti", "guest": "Al", "share": 0.1, "nitrogen": 0}, "what": "one periodic stack of amorphous Ti₀.₉Al₀.₁O₁.₉₅ and Si(001), with two interfaces", "formula": "Al4Ti36O94Si88", "method": "A stack is periodic, with two abrupt interfaces on Si(001), and has no native oxide, interlayer, hydrogen or fixed charge. The insulator has just enough extra anions to take the electrons of the faces' cut bonds. The insulator was melted and quenched between the faces by the learned potential PET-MAD, with every mass set to 25 u, under restraints that keep the channel whole, its back bonds free of anions, the anions apart and the film unpolarised. Then r²SCAN relaxed it for up to about eight steps at one k-point, with the channel's inner planes held, and lined up the two sides by the potentials at their atoms. The insulator's edges are medians over 6 cells of the glass alone, which PET-MAD quenched and r²SCAN relaxed. They are from PBE0 with 1/ε∞ of exact exchange, in one snapshot of PET-MAD's zero-point and 300 K vibrations. The channel's edges are HSE06's at r²SCAN's lattice, with the valence edge raised as spin–orbit coupling raises r²SCAN's. The code is our DFT code, but for the channel's lattice and spin–orbit shift and the glass's ε∞, which are VASP's.", "check_against_measurements": {"summary": "This method failed its check, against internal photoemission from one group on 12 channels and photoemission from seven groups on silicon. Between channels, a change in the insulator's conduction edge over the channel's valence edge was 0.68 eV off (root mean square), where 0.5 was allowed and predicting no change gives 0.70. A change of insulator was 0.69 eV off for electrons, against 0.64, and 0.87 for holes, against 0.92. Without silica, both were about twice as far off as predicting no change. Against internal photoemission, the conduction edges of insulators other than silica lay 0.5 eV too low on silicon, on average, and 0.5 eV too high on germanium. Barriers for holes were 0.7 eV too high on average, and Al₂O₃'s and HfO₂'s on silicon 0.9 to 2.3 eV too high. Nine of the alloy channels weren't compared, SiGe among them. The channel's gap, which the barrier for electrons subtracts, is unchecked, as are the density, the permittivity and the bonds.", "properties": {}}, "caveats": ["The potential feels no long-range field, and it sets where the ions near the interface end up, and so the interface's dipole. Melting eight pairs again in r²SCAN moved their mean barriers by up to 0.7 eV, and the standard errors leave that out.", "A stack has a gap if r²SCAN gives it over 0.3 eV at its one k-point. The others are averaged in, and the mean is unsound if they are the majority.", "By our own rule, a cell is partly crystallised if its cations' strongest Bragg peak is over half a perfect crystal's. Glassy ones have 0.15 to 0.4 of it, and some lie between.", "The hybrid's gaps of these glasses can miss those of real films by about 2 eV either way. Silica's is 9.9 eV against a measured 8.9 (Afanas'ev and Stesmans, 2000)."], "against_photoemission": "This very pair wasn't compared. In the check's TiO₂ on Si, the barrier for holes is 1.13 eV above one group's measured value. This design may miss by another amount.", "this_stack": {"electron_barrier_ev": 0.558, "hole_barrier_ev": 3.078, "r2scan_gap_at_one_k_point_ev": 0.645}, "mean_of_all_stacks": {"electron_barrier_ev": 0.201, "hole_barrier_ev": 3.436, "percent_with_a_gap": 50.0}, "partly_crystallised": false, "strongest_bragg_peak_of_the_cations": 0.206, "mean_atom_of_the_channel_faces": {"bonds_to_insulator_anions": 2.0, "bonds_to_insulator_cations": 0.0, "bonds_along_the_face": 0.0, "share_with_under_four_bonds": 0.062}, "largest_force_left_ev_angstrom": 0.136, "quench_ps": 14.1, "structure_from_learned_potential": {"lattice_angstrom": [[10.88, 0.0, 0.0], [0.0, 10.88, 0.0], [0.0, 0.0, 31.084]], "sites_fractional": [["Si", 0.0088, 0.0223, 0.4355], ["Si", 0.2295, 0.2163, 0.438], ["Si", 0.9775, 0.4796, 0.4401], ["Si", 0.2659, 0.7785, 0.4413], ["Si", 0.4718, 0.9868, 0.438], ["Si", 0.7699, 0.2961, 0.4185], ["Si", 0.51, 0.5436, 0.4567], ["Si", 0.7236, 0.7271, 0.437], ["Si", 0.128, 0.3753, 0.3983], ["Si", 0.3701, 0.1211, 0.391], ["Si", 0.1216, 0.8765, 0.395], ["Si", 0.3762, 0.6268, 0.4008], ["Si", 0.5981, 0.3914, 0.3946], ["Si", 0.8717, 0.1269, 0.3902], ["Si", 0.6185, 0.8753, 0.3957], ["Si", 0.8783, 0.6279, 0.3962], ["Si", 0.0047, 0.2546, 0.3499], ["Si", 0.2458, 0.9962, 0.3489], ["Si", 0.0005, 0.7497, 0.351], ["Si", 0.2524, 0.5015, 0.3539], ["Si", 0.5, 0.2485, 0.35], ["Si", 0.7446, 0.9972, 0.3503], ["Si", 0.4967, 0.7478, 0.3516], ["Si", 0.7501, 0.4992, 0.3516], ["Si", 0.125, 0.125, 0.3062], ["Si", 0.375, 0.375, 0.3062], ["Si", 0.125, 0.625, 0.3062], ["Si", 0.375, 0.875, 0.3062], ["Si", 0.625, 0.125, 0.3062], ["Si", 0.875, 0.375, 0.3062], ["Si", 0.625, 0.625, 0.3062], ["Si", 0.875, 0.875, 0.3062], ["Si", 0.0, 0.0, 0.2625], ["Si", 0.25, 0.25, 0.2625], ["Si", 0.0, 0.5, 0.2625], ["Si", 0.25, 0.75, 0.2625], ["Si", 0.5, 0.0, 0.2625], ["Si", 0.75, 0.25, 0.2625], ["Si", 0.5, 0.5, 0.2625], ["Si", 0.75, 0.75, 0.2625], ["Si", 0.125, 0.375, 0.2187], ["Si", 0.375, 0.125, 0.2187], ["Si", 0.125, 0.875, 0.2187], ["Si", 0.375, 0.625, 0.2187], ["Si", 0.625, 0.375, 0.2187], ["Si", 0.875, 0.125, 0.2187], ["Si", 0.625, 0.875, 0.2187], ["Si", 0.875, 0.625, 0.2187], ["Si", 0.0, 0.25, 0.175], ["Si", 0.25, 0.0, 0.175], ["Si", 0.0, 0.75, 0.175], ["Si", 0.25, 0.5, 0.175], ["Si", 0.5, 0.25, 0.175], ["Si", 0.75, 0.0, 0.175], ["Si", 0.5, 0.75, 0.175], ["Si", 0.75, 0.5, 0.175], ["Si", 0.125, 0.125, 0.1312], ["Si", 0.375, 0.375, 0.1312], ["Si", 0.125, 0.625, 0.1312], ["Si", 0.375, 0.875, 0.1312], ["Si", 0.625, 0.125, 0.1312], ["Si", 0.875, 0.375, 0.1312], ["Si", 0.625, 0.625, 0.1312], ["Si", 0.875, 0.875, 0.1312], ["Si", 0.9963, 0.0039, 0.0854], ["Si", 0.2449, 0.2512, 0.0878], ["Si", 0.0021, 0.5034, 0.0854], ["Si", 0.2513, 0.7455, 0.087], ["Si", 0.5, 0.999, 0.0878], ["Si", 0.7554, 0.2468, 0.0888], ["Si", 0.4994, 0.5057, 0.0888], ["Si", 0.7445, 0.7572, 0.0849], ["Si", 0.1334, 0.378, 0.0406], ["Si", 0.3683, 0.1212, 0.0469], ["Si", 0.1271, 0.8752, 0.0456], ["Si", 0.3795, 0.6237, 0.0413], ["Si", 0.6303, 0.3792, 0.0504], ["Si", 0.8723, 0.1314, 0.0388], ["Si", 0.6212, 0.8878, 0.0382], ["Si", 0.8716, 0.6312, 0.0427], ["Si", 0.9823, 0.2818, 0.9973], ["Si", 0.2645, 0.9823, 0.0006], ["Si", 0.9925, 0.7672, 0.0012], ["Si", 0.3006, 0.4601, 0.9976], ["Si", 0.4985, 0.2555, 0.0121], ["Si", 0.7038, 0.0581, 0.9948], ["Si", 0.4717, 0.7773, 0.9973], ["Si", 0.7645, 0.4793, 0.0031], ["O", 0.9171, 0.8739, 0.9764], ["O", 0.0703, 0.6611, 0.5704], ["O", 0.7839, 0.9555, 0.7626], ["O", 0.2838, 0.8735, 0.7037], ["O", 0.7327, 0.9467, 0.8753], ["O", 0.0164, 0.0151, 0.6307], ["Ti", 0.1386, 0.6077, 0.5212], ["O", 0.2137, 0.4409, 0.8362], ["O", 0.0035, 0.9526, 0.8062], ["O", 0.0667, 0.6842, 0.966], ["Ti", 0.5843, 0.9167, 0.7693], ["O", 0.6893, 0.1728, 0.7081], ["O", 0.1651, 0.93, 0.8767], ["O", 0.293, 0.2216, 0.4854], ["Ti", 0.7773, 0.144, 0.7678], ["Ti", 0.1164, 0.0623, 0.9079], ["Ti", 0.7109, 0.34, 0.7039], ["O", 0.8713, 0.4173, 0.7135], ["Ti", 0.4237, 0.4575, 0.5374], ["O", 0.5756, 0.0671, 0.794], ["O", 0.3465, 0.175, 0.8458], ["O", 0.5958, 0.1639, 0.9866], ["Al", 0.2965, 0.8759, 0.7617], ["O", 0.3557, 0.8273, 0.6213], ["O", 0.1548, 0.6701, 0.8747], ["Ti", 0.7293, 0.5151, 0.5998], ["O", 0.0806, 0.0133, 0.7129], ["Ti", 0.1348, 0.5927, 0.9245], ["O", 0.4272, 0.3321, 0.6435], ["O", 0.2035, 0.7249, 0.4852], ["O", 0.2267, 0.2701, 0.5908], ["O", 0.4948, 0.0806, 0.6339], ["Ti", 0.797, 0.2375, 0.5876], ["O", 0.8333, 0.1692, 0.5379], ["O", 0.8243, 0.2667, 0.8986], ["O", 0.476, 0.3112, 0.7921], ["O", 0.6471, 0.5972, 0.4443], ["O", 0.9549, 0.3889, 0.832], ["O", 0.0378, 0.5616, 0.6696], ["O", 0.4438, 0.8424, 0.7791], ["O", 0.6899, 0.7524, 0.7156], ["Ti", 0.156, 0.9619, 0.6661], ["Ti", 0.0888, 0.0728, 0.7685], ["O", 0.2887, 0.5434, 0.6495], ["O", 0.9277, 0.1661, 0.7553], ["Ti", 0.0869, 0.8252, 0.8395], ["O", 0.313, 0.4301, 0.7314], ["O", 0.207, 0.6482, 0.7178], ["Al", 0.4955, 0.1798, 0.8249], ["O", 0.6905, 0.8026, 0.8085], ["Ti", 0.4639, 0.4364, 0.7568], ["O", 0.5243, 0.5743, 0.7839], ["O", 0.454, 0.6706, 0.6808], ["O", 0.9243, 0.8309, 0.8678], ["O", 0.7955, 0.9699, 0.6793], ["Ti", 0.8819, 0.4226, 0.7764], ["Ti", 0.0763, 0.673, 0.7572], ["O", 0.2606, 0.5106, 0.9504], ["O", 0.2663, 0.5027, 0.5325], ["O", 0.4936, 0.6228, 0.5049], ["O", 0.7465, 0.0946, 0.6167], ["O", 0.6359, 0.5801, 0.6457], ["Ti", 0.0693, 0.5226, 0.8364], ["Ti", 0.2218, 0.2694, 0.8301], ["Ti", 0.8483, 0.8936, 0.9211], ["Ti", 0.6167, 0.7313, 0.5271], ["Al", 0.9291, 0.0396, 0.5299], ["O", 0.4485, 0.2874, 0.5554], ["O", 0.0275, 0.528, 0.4862], ["Al", 0.6023, 0.7282, 0.6685], ["O", 0.7087, 0.3747, 0.5693], ["O", 0.5632, 0.4235, 0.7072], ["O", 0.482, 0.4137, 0.4815], ["O", 0.9454, 0.978, 0.4788], ["O", 0.239, 0.0156, 0.7784], ["Ti", 0.0066, 0.6788, 0.6264], ["O", 0.3657, 0.879, 0.9852], ["O", 0.5387, 0.8552, 0.5526], ["O", 0.5163, 0.7161, 0.9524], ["O", 0.9638, 0.7629, 0.7307], ["O", 0.8656, 0.3764, 0.4475], ["Ti", 0.1929, 0.4788, 0.694], ["Ti", 0.6455, 0.6416, 0.9247], ["Ti", 0.9773, 0.3136, 0.8941], ["O", 0.8815, 0.783, 0.6412], ["O", 0.2369, 0.0903, 0.6391], ["O", 0.4052, 0.3535, 0.9872], ["Ti", 0.8243, 0.8451, 0.7157], ["O", 0.8926, 0.5299, 0.6133], ["Ti", 0.7347, 0.1248, 0.8848], ["O", 0.1999, 0.0451, 0.9594], ["O", 0.6022, 0.8676, 0.6374], ["O", 0.7096, 0.6421, 0.5623], ["O", 0.9597, 0.033, 0.9111], ["Ti", 0.4151, 0.1579, 0.5184], ["O", 0.87, 0.9252, 0.564], ["O", 0.4802, 0.5179, 0.5894], ["O", 0.7911, 0.5518, 0.7902], ["O", 0.1128, 0.1255, 0.4458], ["O", 0.7644, 0.3521, 0.6483], ["O", 0.7421, 0.3167, 0.7702], ["O", 0.0254, 0.4821, 0.9], ["O", 0.6912, 0.5161, 0.9597], ["Ti", 0.4622, 0.4983, 0.6473], ["O", 0.3816, 0.0598, 0.5632], ["Ti", 0.9485, 0.4086, 0.6576], ["O", 0.5588, 0.9681, 0.7136], ["Ti", 0.3674, 0.2056, 0.6112], ["O", 0.7663, 0.7464, 0.9296], ["O", 0.0346, 0.2568, 0.9488], ["Ti", 0.0971, 0.1652, 0.6016], ["O", 0.6326, 0.601, 0.8679], ["O", 0.1859, 0.7811, 0.7885], ["O", 0.1052, 0.2092, 0.8716], ["O", 0.9591, 0.2732, 0.6108], ["O", 0.0487, 0.5029, 0.7672], ["Ti", 0.6562, 0.6349, 0.8116], ["Ti", 0.6309, 0.0409, 0.6687], ["O", 0.132, 0.7879, 0.6469], ["Ti", 0.8271, 0.9224, 0.8257], ["O", 0.0074, 0.6736, 0.8153], ["Ti", 0.2955, 0.7308, 0.6698], ["O", 0.5934, 0.1837, 0.8708], ["O", 0.3706, 0.8825, 0.4542], ["O", 0.5113, 0.0706, 0.4796], ["O", 0.7236, 0.7864, 0.4852], ["O", 0.1459, 0.23, 0.7823], ["O", 0.0973, 0.3465, 0.6767], ["O", 0.7421, 0.0318, 0.945], ["Ti", 0.8634, 0.9499, 0.6198], ["O", 0.0687, 0.099, 0.5517], ["Ti", 0.4696, 0.9256, 0.6007], ["O", 0.874, 0.3845, 0.9894], ["O", 0.8084, 0.1029, 0.828]]}, "structure_after_r2scan": {"lattice_angstrom": [[10.88, 0.0, 0.0], [0.0, 10.88, 0.0], [0.0, 0.0, 31.084]], "sites_fractional": [["Si", 0.013, 0.0197, 0.4336], ["Si", 0.2313, 0.213, 0.4372], ["Si", 0.9784, 0.4779, 0.4378], ["Si", 0.2703, 0.7769, 0.4395], ["Si", 0.4749, 0.9832, 0.4353], ["Si", 0.7741, 0.2905, 0.4201], ["Si", 0.5134, 0.5284, 0.4507], ["Si", 0.7263, 0.7316, 0.4365], ["Si", 0.1304, 0.3738, 0.3979], ["Si", 0.3723, 0.1212, 0.3904], ["Si", 0.1248, 0.8748, 0.3942], ["Si", 0.3771, 0.6256, 0.4], ["Si", 0.6063, 0.3904, 0.3936], ["Si", 0.873, 0.1236, 0.3902], ["Si", 0.6205, 0.8737, 0.3941], ["Si", 0.8786, 0.6286, 0.396], ["Si", 0.0047, 0.2545, 0.3498], ["Si", 0.2469, 0.9968, 0.3484], ["Si", 0.0012, 0.7496, 0.3505], ["Si", 0.253, 0.5015, 0.353], ["Si", 0.5008, 0.2499, 0.3496], ["Si", 0.7453, 0.997, 0.3494], ["Si", 0.4965, 0.7465, 0.3509], ["Si", 0.7519, 0.5021, 0.3507], ["Si", 0.125, 0.125, 0.3062], ["Si", 0.375, 0.375, 0.3062], ["Si", 0.125, 0.625, 0.3062], ["Si", 0.375, 0.875, 0.3062], ["Si", 0.625, 0.125, 0.3062], ["Si", 0.875, 0.375, 0.3062], ["Si", 0.625, 0.625, 0.3062], ["Si", 0.875, 0.875, 0.3062], ["Si", 0.0, 0.0, 0.2625], ["Si", 0.25, 0.25, 0.2625], ["Si", 0.0, 0.5, 0.2625], ["Si", 0.25, 0.75, 0.2625], ["Si", 0.5, 0.0, 0.2625], ["Si", 0.75, 0.25, 0.2625], ["Si", 0.5, 0.5, 0.2625], ["Si", 0.75, 0.75, 0.2625], ["Si", 0.125, 0.375, 0.2187], ["Si", 0.375, 0.125, 0.2187], ["Si", 0.125, 0.875, 0.2187], ["Si", 0.375, 0.625, 0.2187], ["Si", 0.625, 0.375, 0.2187], ["Si", 0.875, 0.125, 0.2187], ["Si", 0.625, 0.875, 0.2187], ["Si", 0.875, 0.625, 0.2187], ["Si", 0.0, 0.25, 0.175], ["Si", 0.25, 0.0, 0.175], ["Si", 0.0, 0.75, 0.175], ["Si", 0.25, 0.5, 0.175], ["Si", 0.5, 0.25, 0.175], ["Si", 0.75, 0.0, 0.175], ["Si", 0.5, 0.75, 0.175], ["Si", 0.75, 0.5, 0.175], ["Si", 0.125, 0.125, 0.1312], ["Si", 0.375, 0.375, 0.1312], ["Si", 0.125, 0.625, 0.1312], ["Si", 0.375, 0.875, 0.1312], ["Si", 0.625, 0.125, 0.1312], ["Si", 0.875, 0.375, 0.1312], ["Si", 0.625, 0.625, 0.1312], ["Si", 0.875, 0.875, 0.1312], ["Si", 0.9962, 0.0028, 0.0854], ["Si", 0.246, 0.2495, 0.0879], ["Si", 0.0024, 0.5019, 0.0859], ["Si", 0.251, 0.7453, 0.0868], ["Si", 0.4998, 0.9987, 0.0878], ["Si", 0.7552, 0.2465, 0.0889], ["Si", 0.5002, 0.5046, 0.0891], ["Si", 0.7448, 0.7569, 0.0853], ["Si", 0.1327, 0.3763, 0.0409], ["Si", 0.3678, 0.1193, 0.0464], ["Si", 0.1253, 0.8735, 0.0446], ["Si", 0.3804, 0.6222, 0.0416], ["Si", 0.6281, 0.3761, 0.0505], ["Si", 0.8702, 0.1291, 0.0386], ["Si", 0.6219, 0.8872, 0.0382], ["Si", 0.8694, 0.6271, 0.0435], ["Si", 0.9792, 0.2808, 0.9989], ["Si", 0.2669, 0.9775, 0.0007], ["Si", 0.9865, 0.7636, 0.0023], ["Si", 0.3, 0.4589, 0.9988], ["Si", 0.4979, 0.2532, 0.0113], ["Si", 0.7023, 0.0562, 0.9948], ["Si", 0.4747, 0.7746, 0.9981], ["Si", 0.7624, 0.4759, 0.0038], ["O", 0.9006, 0.8688, 0.9804], ["O", 0.0842, 0.6475, 0.5681], ["O", 0.7812, 0.9305, 0.7634], ["O", 0.295, 0.8503, 0.7035], ["O", 0.7335, 0.9329, 0.8759], ["O", 0.0323, 0.9901, 0.6277], ["Ti", 0.1443, 0.5994, 0.517], ["O", 0.2146, 0.427, 0.8323], ["O", 0.0041, 0.9302, 0.8029], ["O", 0.056, 0.6892, 0.963], ["Ti", 0.5851, 0.9018, 0.7699], ["O", 0.6939, 0.1488, 0.7071], ["O", 0.1703, 0.9153, 0.8737], ["O", 0.2968, 0.2148, 0.4848], ["Ti", 0.7802, 0.1206, 0.7657], ["Ti", 0.1241, 0.0437, 0.9065], ["Ti", 0.7238, 0.3184, 0.7031], ["O", 0.879, 0.403, 0.7131], ["Ti", 0.4202, 0.4434, 0.5305], ["O", 0.5793, 0.0566, 0.7911], ["O", 0.3489, 0.1753, 0.8367], ["O", 0.5951, 0.162, 0.985], ["Al", 0.2996, 0.858, 0.7611], ["O", 0.3624, 0.8177, 0.6219], ["O", 0.1549, 0.6564, 0.8739], ["Ti", 0.7455, 0.5019, 0.5927], ["O", 0.0976, 0.9923, 0.7092], ["Ti", 0.1295, 0.5889, 0.9255], ["O", 0.448, 0.3147, 0.6389], ["O", 0.209, 0.7213, 0.4835], ["O", 0.2397, 0.2516, 0.5906], ["O", 0.5103, 0.059, 0.6327], ["Ti", 0.809, 0.218, 0.589], ["O", 0.8463, 0.1563, 0.5385], ["O", 0.8285, 0.2484, 0.8973], ["O", 0.5085, 0.3044, 0.7884], ["O", 0.647, 0.6065, 0.4508], ["O", 0.9598, 0.3771, 0.8319], ["O", 0.0484, 0.5387, 0.6686], ["O", 0.4453, 0.8276, 0.7803], ["O", 0.7081, 0.7167, 0.7099], ["Ti", 0.1732, 0.9389, 0.6627], ["Ti", 0.0906, 0.0493, 0.7651], ["O", 0.2961, 0.5219, 0.6484], ["O", 0.9275, 0.1244, 0.7485], ["Ti", 0.0876, 0.8089, 0.8377], ["O", 0.3239, 0.4052, 0.7301], ["O", 0.219, 0.6256, 0.7175], ["Al", 0.5027, 0.1732, 0.8211], ["O", 0.6884, 0.7846, 0.8097], ["Ti", 0.4776, 0.4246, 0.7532], ["O", 0.5235, 0.5663, 0.7813], ["O", 0.467, 0.6499, 0.6753], ["O", 0.9272, 0.8182, 0.8669], ["O", 0.8093, 0.9378, 0.6776], ["Ti", 0.8874, 0.4133, 0.7763], ["Ti", 0.0841, 0.6539, 0.7549], ["O", 0.256, 0.5122, 0.9519], ["O", 0.2611, 0.4813, 0.5252], ["O", 0.479, 0.6032, 0.5008], ["O", 0.7608, 0.0731, 0.6174], ["O", 0.6457, 0.5611, 0.6371], ["Ti", 0.0731, 0.5112, 0.8374], ["Ti", 0.2117, 0.2563, 0.8276], ["Ti", 0.8468, 0.8848, 0.9237], ["Ti", 0.6157, 0.7062, 0.5184], ["Al", 0.9408, 0.028, 0.5279], ["O", 0.4571, 0.2733, 0.5519], ["O", 0.0253, 0.5286, 0.4841], ["Al", 0.6165, 0.7051, 0.6636], ["O", 0.7161, 0.3534, 0.5707], ["O", 0.5819, 0.4099, 0.7055], ["O", 0.486, 0.3979, 0.4766], ["O", 0.9506, 0.97, 0.4765], ["O", 0.2414, 0.998, 0.7776], ["Ti", 0.0203, 0.6541, 0.623], ["O", 0.367, 0.8738, 0.9851], ["O", 0.5388, 0.8198, 0.5511], ["O", 0.5227, 0.7168, 0.9526], ["O", 0.9739, 0.7448, 0.727], ["O", 0.8692, 0.3738, 0.4476], ["Ti", 0.2034, 0.4569, 0.6932], ["Ti", 0.6457, 0.6347, 0.9246], ["Ti", 0.9809, 0.3003, 0.8959], ["O", 0.894, 0.7562, 0.6316], ["O", 0.2524, 0.0697, 0.6371], ["O", 0.4036, 0.3522, 0.9868], ["Ti", 0.8281, 0.8234, 0.7179], ["O", 0.9072, 0.5052, 0.6101], ["Ti", 0.734, 0.1112, 0.883], ["O", 0.2075, 0.038, 0.9576], ["O", 0.6148, 0.8474, 0.6343], ["O", 0.7161, 0.6135, 0.5506], ["O", 0.9688, 0.0111, 0.9131], ["Ti", 0.4206, 0.1456, 0.5157], ["O", 0.8807, 0.9138, 0.5615], ["O", 0.4706, 0.5073, 0.5834], ["O", 0.7879, 0.5355, 0.791], ["O", 0.1142, 0.1239, 0.4461], ["O", 0.7826, 0.3233, 0.6487], ["O", 0.7613, 0.2935, 0.7689], ["O", 0.0287, 0.4705, 0.9001], ["O", 0.6873, 0.5103, 0.9602], ["Ti", 0.4707, 0.4819, 0.6398], ["O", 0.3964, 0.0451, 0.562], ["Ti", 0.9596, 0.3881, 0.6574], ["O", 0.5738, 0.9367, 0.7127], ["Ti", 0.3818, 0.1858, 0.6081], ["O", 0.7754, 0.7306, 0.927], ["O", 0.0318, 0.2516, 0.9503], ["Ti", 0.1099, 0.1438, 0.6002], ["O", 0.6247, 0.5859, 0.8684], ["O", 0.1895, 0.7626, 0.7872], ["O", 0.1082, 0.1956, 0.873], ["O", 0.9739, 0.2506, 0.6101], ["O", 0.0512, 0.487, 0.7653], ["Ti", 0.6522, 0.6181, 0.8126], ["Ti", 0.6431, 0.0156, 0.6668], ["O", 0.1452, 0.7626, 0.6458], ["Ti", 0.8276, 0.9029, 0.8268], ["O", 0.01, 0.6572, 0.8132], ["Ti", 0.3056, 0.7085, 0.6692], ["O", 0.5932, 0.1704, 0.8685], ["O", 0.3736, 0.8816, 0.4535], ["O", 0.5205, 0.0651, 0.4771], ["O", 0.7236, 0.7958, 0.484], ["O", 0.1314, 0.2102, 0.7811], ["O", 0.1065, 0.3241, 0.6771], ["O", 0.7409, 0.0246, 0.9445], ["Ti", 0.8779, 0.9258, 0.6172], ["O", 0.0831, 0.0812, 0.5498], ["Ti", 0.4797, 0.9044, 0.5979], ["O", 0.8736, 0.3847, 0.9885], ["O", 0.8127, 0.0835, 0.827]]}, "definitions": "The barrier for holes is the channel's valence edge less the insulator's, and that for electrons is the insulator's conduction edge less the channel's. By our own rule, the glass's valence edge passes over one filled level for every 20 anions, which in oxides usually puts it 0.2 to 0.7 eV under the highest, and with nitrogen can put it further. Its conduction edge passes over up to as many empty levels that are spread over fewer than ten atoms.", "run_times": ["r²SCAN and HSE06 on the channel's crystal in our DFT code (8 atoms): 26 s on 16 vCPUs (Intel Xeon).", "melt, quench and vibrations of the glass with PET-MAD, 6 runs (106 atoms): 2,330 to 3,290 s each on 4 vCPUs (AMD EPYC).", "r²SCAN relaxation of the glass in our DFT code, 6 runs (106 atoms): 191 to 702 s each on 16 vCPUs (AMD EPYC, Intel Xeon).", "levels of the glass in our DFT code, once with HSE06 and twice with dielectric-dependent PBE0, 6 runs (106 atoms): 245 to 395 s each on 16 vCPUs (AMD EPYC).", "melt and quench of the insulator on the channel with PET-MAD, 10 runs (222 atoms): 589 to 4,146 s each on 16 vCPUs (AMD EPYC, Intel Xeon).", "r²SCAN relaxation of the stack in our DFT code, 10 runs (222 atoms): 184 to 561 s each on 16 vCPUs (AMD EPYC, Intel Xeon)."]}